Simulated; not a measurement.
{"formula": "MgTe0.979O0.021", "space_group": "P6_3mc", "property": "random alloy", "of": {"alloy": "MgTe1-xOx", "x": 0.021}, "method": {"name": "r²SCAN+rVV10 on a special quasirandom cell of 96 atoms, at 0 K and without the entropy of mixing; the gap is HSE06's without spin–orbit coupling, self-consistent on one k-point, plus what a dense mesh adds in the end members, and with degenerate band edges averaged", "program": "The DFT code, and icet 4.0 for the arrangement", "known_error": "In our tests on 150 semiconductors to which it gave 1 to 4 eV, HSE06 missed the measured gap by 0.3 eV on average, and was up to about 1 eV too narrow in ionic ones."}, "notes": ["In our tests two codes' mixing energies differed by up to 1.3 meV per atom, which here would be 0.13 eV in the interaction parameter.", "The cell holds a single O atom, so it shows an isolated impurity and no clusters.", "The distances are means over each shared site's 4 nearest atoms.", "The formation energy is relative to hcp Mg, trigonal Te and O₂ molecules."], "structure": {"cell": {"a": 4.527, "c": 7.373}, "sites": [["Mg", "2b", "1/3", "2/3", 0], [{"Te": 0.979, "O": 0.021}, "2b", "1/3", "2/3", 0.3764]], "relaxed_in": "r²SCAN+rVV10", "starting_structure": "one between the relaxed MgTe and MgO, both begun in the structure of MgTe, which is a measured one from the Crystallography Open Database"}, "values": {"band_gap_eV": 2.73, "band_gap_with_spin_orbit_eV": 2.48, "gap_type": null, "bowing_at_this_x_eV": null, "end_members_gaps_in_this_structure_eV": {"MgTe": 3.38, "MgO": 5.17}, "mixing_energy_meV_per_atom": 17.8, "interaction_parameter_eV_per_shared_site": 1.74, "formation_energy_eV_per_atom": -1.051, "density_g_per_cm3": 3.8, "volume_Å3_per_atom": 32.71, "volume_above_vegards_law_percent": -0.3, "mean_nearest_neighbour_distances_Å": {"Mg–Te": 2.79, "Mg–O": 2.1}}, "ground_state": {"method": "r²SCAN+rVV10", "program": "dft", "energy_above_hull_meV_per_atom": 20}, "notes_on_the_results": {"notes": ["The conduction bottom has only 36% of its weight at Γ. So the gap is neither direct nor indirect, and may be that of an impurity level within MgTe's gap.", "The gap with spin–orbit coupling is HSE06's, less the 0.25 eV that the coupling takes from r²SCAN+rVV10's gap in this cell.", "The bowing has no value, since a band edge is unlike the end members'. Taken as they stand, the gaps would give 33.56 eV.", "The structure is the supercell's average, in MgTe's symmetry, and the atoms lie up to 0.68 Å from its sites. A learned potential took the relaxation's first steps, and DFT finished it."]}, "run_times": {"this_property": ["r²SCAN+rVV10 single point, 3 runs (4 atoms): from 4 s (75 k-points) to 5 s (320 k-points) on 4 vCPUs (Intel Xeon 6975P-C), summing to 14 s.", "r²SCAN+rVV10 relaxation (4 atoms, 75 k-points, 4 steps): 7 s on 4 vCPUs (AMD EPYC 9R45).", "r²SCAN+rVV10 single point with band energies, 2 runs (4 atoms, 75 k-points): 4 s (bands at 3 k-points) and 14 s (bands at 60 k-points) on 4 vCPUs (Intel Xeon).", "r²SCAN+rVV10+SOC single point with band energies (4 atoms, 75 k-points, bands at 9 k-points): 8 s on 4 vCPUs (Intel Xeon 6975P-C).", "r²SCAN+rVV10+SOC single point with band energies (4 atoms, 75 k-points, with a search for the band edges over many further k-points): 5 s on 16 vCPUs (AMD EPYC).", "The learned potential PET-MAD, first guess at the structure, which DFT may not use (4 atoms): 14 s on 4 vCPUs (AMD EPYC).", "r²SCAN+rVV10 single point, 4 runs (4 atoms): from 5 s (192 k-points) to 7 s (968 k-points) on 4 vCPUs (AMD EPYC), summing to 24 s.", "r²SCAN+rVV10 relaxation (4 atoms, 245 k-points, 5 steps): 6 s on 4 vCPUs (AMD EPYC).", "r²SCAN+rVV10 relaxation (96 atoms, 2×2×2 k-mesh, 4 steps): 2.5 min on 16 vCPUs (AMD EPYC).", "r²SCAN+rVV10 single point with band energies, 4 runs (4 atoms): from 4 s (24 k-points, bands at 4 k-points) to 6 s (245 k-points, bands at 125 k-points) on 4 vCPUs (AMD EPYC), summing to 20 s.", "r²SCAN+rVV10 single point with band energies (96 atoms, 1 k-point, bands at 1 k-point): 26 s on 16 vCPUs (AMD EPYC).", "The learned potential PET-MAD, relaxations of the shaken end members, with the choice of their supercell (96 atoms): 65 s on 4 vCPUs (AMD EPYC).", "HSE06 single point with band energies (4 atoms, 48 k-points, bands at 4 k-points): 11 s on 16 vCPUs (AMD EPYC).", "HSE06 single point with band energies, 3 runs (4 atoms, bands at 4 k-points): from 7 s (144 k-points) to 16 s (24 k-points) on 16 vCPUs (AMD EPYC), summing to 30 s.", "icet and the learned potential PET-MAD, search for a special quasirandom structure, and its relaxation to start DFT from (96 atoms): 67 s on 4 vCPUs (AMD EPYC).", "r²SCAN+rVV10+SOC single point with band energies, 2 runs (4 atoms, 24 k-points, bands at 4 k-points): 6 to 8 s each on 4 vCPUs (AMD EPYC).", "r²SCAN+rVV10+SOC single point with band energies (96 atoms, 1 k-point, bands at 1 k-point): 2.1 min on 16 vCPUs (AMD EPYC).", "HSE06 single point with unfolded bands (96 atoms, 1 k-point, bands at 1 k-point): 33 min on 32 vCPUs (AMD EPYC).", "Together these used 20 vCPU-hours.", "Of these, the runs added for a random alloy's supercell (methods run: r²SCAN+rVV10, a learned potential, HSE06, r²SCAN+rVV10+SOC) used 19 vCPU-hours.", "A calculation may also rest on runs that weren't added for it.", "Its runs, timed or not, include those on its pure end members."]}}